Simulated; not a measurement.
{"formula": "SrMn2B6", "space_group": "Immm", "property": "Bader charges", "method": {"name": "r²SCAN, with Bader's analysis of the density", "program": "our DFT code", "known_error": "In our tests on over 100 crystals, our DFT code's and VASP's mean charges of an element differed by 0.01 e in the median, and by about 0.3 e at most, in perchlorates, where our DFT code's match a calculation with all the electrons."}, "notes": ["A Bader charge is not an oxidation state: in a salt it's usually smaller, and in an alloy it also counts how the atoms share the space.", "Our own script averages the atoms' charges, and gives any maximum of the density on a bond between two like atoms of a non-metal or metalloid to those atoms.", "Electrons between the atoms, as in an electride, count as an atom's unless the density has a maximum there.", "The remaining notes are on the crystal's structure and ground state.", "r²SCAN can give a metal moments that are too large, or that the real one lacks, and can choose the wrong order."], "values": {"mean_charges_e": {"Sr": 1.33, "Mn": 0.81, "B": -0.49}, "mean_basin_volumes_Å3": {"Sr": 15.0, "Mn": 9.2, "B": 8.9}}, "structure": {"cell": {"a": 3.095, "b": 6.717, "c": 8.337}, "sites": [["Sr", "2a", 0, 0, 0], ["Mn", "4j", 0.5, 0, 0.3418], ["B", "4h", 0, 0.1326, 0.5], ["B", "8l", 0, 0.2292, 0.3009]], "relaxed_in": "r²SCAN", "starting_structure": "a calculated one from the Open Quantum Materials Database"}, "ground_state": {"method": "r²SCAN", "program": "our DFT code", "energy_above_hull_meV_per_atom": 83, "magnetic_order": "antiferromagnetic"}, "run_times": {"this_property": ["Our DFT code, r²SCAN single point with Bader charges (18 atoms, 520 k-points, spin-polarised): 27 s on 16 vCPUs (Intel Xeon)."]}}